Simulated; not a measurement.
{"formula": "CaN2", "space_group": "I4/mmm", "property": "relaxed structure and formation energy", "method": {"name": "r²SCAN", "program": "dft", "known_error": "On compounds other than oxides and halides in our tests, it missed measured formation enthalpies by 0.06 eV per atom and volumes by 1.6% on average. Its competing phases and elements may have used any of our builds. Put on one zero, their energies agreed within 0.13 meV per atom in nine of ten, but about one magnetic run in fifty ended in another state."}, "notes": ["A learned potential took the relaxation's first steps, and DFT finished it. No distortion of lower symmetry was looked for, except any that an order of spins or orbitals brings, so the crystal may be unstable against one.", "The hull is built from a list of measured and predicted phases of these elements, in the same method. Most of those were relaxed by a learned potential and then loosely by DFT, which in a few left the potential's cell as it was.", "The formation energy is relative to fcc Ca and N₂ molecules."], "caution": "Some of these results are doubtful; see the notes after them.", "values": {"formation_energy_eV_per_atom": -0.648, "energy_above_hull_meV_per_atom": 0, "cohesive_energy_eV_per_atom": 4.53, "band_gap_eV": 0.0, "states_at_fermi_level_per_eV_per_atom": 0.09, "unenhanced_sommerfeld_coefficient_mJ_per_K2_per_mol_of_atoms": 0.21, "density_g_per_cm3": 2.92, "volume_Å3_per_atom": 12.9, "magnetic_order": "antiferromagnetic", "kind_of_order_is_decided_in_this_method": true, "net_moment_μB_per_formula_unit": 0.0, "dimensions_of_bonding": 3, "is_polar": false, "nearest_neighbours_Å": {"N–N": 1.26, "Ca–N": 2.35}, "neighbours": {"Ca": "10 N (2 at 2.35 and 8 at 2.62 Å)", "N": "1 N at 1.26 Å and 5 Ca (1 at 2.35 and 4 at 2.62 Å)"}, "shortest_distances_of_other_pairs_Å": {"Ca–Ca": 3.6}, "lowest_mixture_of_other_formulas": [{"formula": "CaN", "space_group": "C2/m", "share_of_atoms": 0.667, "formation_energy_eV_per_atom": -0.856, "structure_is_by_analogy": true}, {"formula": "N2", "space_group": "Pa-3", "share_of_atoms": 0.333, "formation_energy_eV_per_atom": -0.016, "structure_is_from": "the Materials Project"}], "energy_above_that_mixture_meV_per_atom": -71}, "structure": {"cell": {"a": 3.603, "c": 5.96}, "sites": [["Ca", "2a", 0, 0, 0], ["N", "4e", 0, 0, 0.3943]], "relaxed_in": "r²SCAN", "before_relaxation": {"source": "a calculated one from the Materials Project", "space_group": "I4/mmm", "cell": {"a": 3.58, "c": 5.97}, "sites": [["Ca", "2a", 0, 0, 0], ["N", "4e", 0, 0, 0.3951]]}}, "measured": ["The measured bulk modulus is 89 GPa, or 106 GPa with its pressure derivative fitted, at 298 K, by x-ray diffraction under pressure, on a powder (Schneider, thesis, 2013)."], "notes_on_the_results": {"notes": ["The states at the Fermi level are averaged over about 0.1 eV. Its bands overlap so little that this average may be what gives it most of them, so they and the Sommerfeld coefficient are only rough.", "Through its 10 N, Ca shares faces with 4 Ca, and edges with 12 Ca.", "Another structure of this formula, one built by analogy with a form of BaN₂, in space group C2/c, lies 3 meV per atom above the crystal, which counts as a tie, and has nearly the same volume.", "The relaxed crystal is itself among the listed phases, one from the Materials Project, and the Materials Project or the COD lists a sample in its space group.", "Only some starts reach its moments, and DFT often gives such a metal moments that the real one lacks, so this one's may not be real.", "It has no gap, as the valence and conduction bands overlap, by at least 0.17 eV.", "Its bands, in r²SCAN, touch or overlap only slightly, and that functional can close a real gap."]}, "run_times": {"relaxation_and_ground_state": ["r²SCAN single point, 8 runs: from 4 s (6 atoms, 576 k-points, spin-polarised, light settings) to 9 s (6 atoms, 1,210 k-points, spin-polarised) on 4 vCPUs (AMD EPYC), summing to 52 s.", "r²SCAN relaxation, 2 runs (3 atoms, 1,024 k-points, spin-polarised, 6 steps): 6 to 12 s each on 4 vCPUs (AMD EPYC).", "r²SCAN relaxation, 3 runs: from 7 s (6 atoms, 512 k-points, spin-polarised, 5 steps) to 9 s (3 atoms, 5,488 k-points, 6 steps) on 16 vCPUs (AMD EPYC), summing to 24 s.", "r²SCAN single point with band energies, 2 runs (6 atoms, 1,210 k-points, spin-polarised): 7 s (bands at 260 k-points) and 8 s (bands at 784 k-points) on 16 vCPUs (AMD EPYC).", "r²SCAN single point with band energies (6 atoms, 1,210 k-points, bands at 7 k-points, spin-polarised): 10 s on 4 vCPUs (AMD EPYC).", "Together these used 16 vCPU-minutes."]}}